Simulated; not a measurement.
{"formula": "Sr2LaV3O9", "space_group": "C2/m", "property": "relaxed structure and formation energy", "method": {"name": "r²SCAN+U (U = 1 eV on V)", "program": "dft", "known_error": "On oxides and halides with a U in our tests, it missed measured formation enthalpies by 0.03 eV per atom and volumes by 1% on average. Its competing phases and elements may have used one too. Put on one zero, their energies agreed within 0.13 meV per atom in nine of ten, but about one magnetic run in fifty ended in another state."}, "notes": ["A learned potential took the relaxation's first steps, and DFT finished it. No distortion of lower symmetry was looked for, except any that an order of spins or orbitals brings, so the crystal may be unstable against one.", "The hull is built from a list of measured and predicted phases of these elements, in the same method. Most of those were relaxed by a learned potential and then loosely by DFT, which in a few left the potential's cell as it was.", "The energies of the metals with a U, and of O₂, F₂ and Cl₂, each have a shift that is fitted to measured formation enthalpies.", "A label such as V1 counts that element's sites, in the structure's order.", "The formation energy is relative to fcc Sr (ferromagnetic in r²SCAN, unlike the real metal; the moments lower that metal by about 8 meV per Sr atom), double hcp La, V's fitted energy and O₂'s fitted energy.", "Its gap is called direct or indirect in the zone of the magnetic cell, which is twice as large as the crystal's primitive cell and folds its bands.", "In our tests on oxides, the gap in r²SCAN with a U missed measured ones by 0.5 eV on average, and was about as often too wide as too narrow.", "r²SCAN+U can choose the wrong magnetic order, or give one to a crystal that really has none.", "With a U, an order of the d orbitals can distort a crystal far more than it really does."], "caution": "Some of these results are doubtful; see the notes after them.", "structure": {"cell": {"a": 9.416, "b": 5.525, "c": 6.722, "beta": 91.05}, "sites": [["Sr", "4i", 0.3333, 0, 0.3314], ["La", "2a", 0, 0, 0], ["V", "2c", 0, 0, 0.5], ["V", "4i", 0.3329, 0, 0.8275], ["O", "2b", 0, 0.5, 0], ["O", "4e", 0.25, 0.25, 0], ["O", "4i", 0.1754, 0, 0.67], ["O", "8j", 0.0761, 0.2457, 0.3239]], "relaxed_in": "r²SCAN+U (U = 1 eV on V)", "before_relaxation": {"source": "a guess, made by putting other elements into another crystal's structure, and relaxing or resizing it with learned potentials", "space_group": "P-3m1", "cell": {"a": 5.462, "c": 6.682}, "sites": [["Sr", "2d", "1/3", "2/3", 0.3346], ["La", "1a", 0, 0, 0], ["V", "1b", 0, 0, 0.5], ["V", "2d", "1/3", "2/3", 0.8307], ["O", "3e", 0.5, 0, 0], ["O", "6i", 0.1645, 0.8355, 0.6714]]}}, "values": {"formation_energy_eV_per_atom": -3.064, "energy_above_hull_meV_per_atom": 8, "band_gap_eV": 0.41, "gap_is_direct": false, "least_direct_gap_eV": 0.46, "density_g_per_cm3": 5.8, "volume_Å3_per_atom": 11.65, "magnetic_order": "antiferromagnetic", "kind_of_order_is_decided_in_this_method": true, "net_moment_μB_per_formula_unit": 0.0, "dimensions_of_bonding": 3, "is_polar": false, "nearest_neighbours_Å": {"V–O": 1.81, "La–O": 2.65, "Sr–O": 2.68}, "neighbours": {"Sr": "12 O at 2.68 to 2.83 Å [SrO₁₂ cuboctahedron]", "La": "12 O at 2.65 to 2.79 Å [LaO₁₂ cuboctahedron]", "V1": "6 O (4 at 1.95 and 2 at 1.99 Å) [VO₆ octahedron]", "V2": "6 O (1 at 1.81, 3 at 1.94 and 2 at 1.97 Å) [VO₆ octahedron, angles 87 to 93°]", "O1 and O2": "2 V at 1.94 to 1.97 Å (180° apart), 2 Sr at 2.72 to 2.75 Å and 2 La at 2.73 to 2.76 Å", "O3 and O4": "2 V at 1.81 to 1.99 Å (174 to 179° apart), 3 Sr at 2.68 to 2.83 Å and 1 La at 2.65 to 2.79 Å"}, "shortest_distances_of_other_pairs_Å": {"Sr–V": 3.33, "La–V": 3.36, "V–V": 3.8, "Sr–La": 3.81, "Sr–Sr": 3.84}, "lowest_mixture_of_other_formulas": [{"formula": "Sr3LaV4O12", "space_group": "I4/m", "share_of_atoms": 0.889, "formation_energy_eV_per_atom": -3.047, "structure_is_by_analogy": true}, {"formula": "LaVO3", "space_group": "Pnma", "share_of_atoms": 0.111, "formation_energy_eV_per_atom": -3.264}], "energy_above_that_mixture_meV_per_atom": 8}, "notes_on_the_results": {"notes": ["The crystal's relaxation began in space group P-3m1 with 15 atoms in the primitive cell, and didn't keep that symmetry.", "Through its 12 O, Sr shares faces with 3 Sr, 3 La and 8 V, and corners with 9 Sr and 3 La. Through its 12 O, La shares faces with 6 Sr and 8 V, and corners with 6 Sr and 6 La. Through its 6 O, V1 shares faces with 6 Sr and 2 La, and corners with 6 V (V–O–V 174 to 179°). Through its 6 O, V2 shares faces with 5 Sr and 3 La, and corners with 6 V (V–O–V 174 to 180°).", "No other structure of this formula was found to lie lower.", "Occupations of the d shells' natural orbitals, out of 1 for each spin, with U = 1 eV on V: V1, majority 0.87, 0.85, 0.29, 0.24, 0.23 and minority 0.25, 0.22, 0.14, 0.11, 0.10; V2, majority 0.97, 0.34, 0.31, 0.30, 0.28 and minority 0.30, 0.27, 0.18 × 2, 0.13.", "The electrons with a U may settle in several states, and this is the lowest that a search found in this cell. The orbitals with a U have less symmetry than the starting structure, and the atoms were free to follow."]}, "run_times": {"relaxation_and_ground_state": ["The learned potential PET-OMat, first guess at the structure, which DFT may not use (15 atoms): 10 s on 4 vCPUs (AMD EPYC).", "r²SCAN+U single point, 20 runs: from 11 s (15 atoms, 84 k-points, spin-polarised, light settings) to 68 s (15 atoms, 4×4×4 k-mesh, spin-polarised) on 4 vCPUs (AMD EPYC), summing to 8.2 min.", "r²SCAN+U single point, 12 runs (spin-polarised): from 10 s (15 atoms, 128 k-points, light settings) to 20 s (30 atoms, 64 k-points, light settings) on 16 vCPUs, summing to 2.9 min.", "r²SCAN+U search for the lowest filling of the orbitals, 3 runs (spin-polarised, light settings): from 15 s (30 atoms, 9 k-points) to 4.8 min (15 atoms, 18 k-points) on 4 vCPUs (AMD EPYC), summing to 6.3 min.", "r²SCAN+U relaxation, 11 runs (spin-polarised): from 17 s (15 atoms, 256 k-points, 2 steps) to 70 s (30 atoms, 64 k-points, 8 steps) on 16 vCPUs, summing to 7.2 min.", "r²SCAN+U single point (15 atoms, 72 k-points, spin-polarised, light settings): 18 s on 4 vCPUs (AMD EPYC).", "r²SCAN+U single point with band energies, 2 runs (30 atoms, 128 k-points, spin-polarised): 52 s (bands at 59 k-points) and 70 s (bands at 99 k-points) on 16 vCPUs (AMD EPYC).", "Together these used 4.2 vCPU-hours."]}}